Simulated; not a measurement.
{"formula": "Y4Ru3Pd", "space_group": "P4/mmm", "property": "optical response and colour of a metal", "method": {"name": "r²SCAN", "program": "dft", "known_error": "In our tests on 21 metals, its reflectance near 633 nm missed the measured one by 4 percentage points in the median, but by 19 to 28 in copper, TiN and AuAl₂, and in an earlier test by 38 in VN."}, "notes": ["The spectrum is that of independent particles, without local fields or spin–orbit coupling. The free electrons' damping isn't calculated, but taken as 0.1 eV. The transitions between bands are smeared by 0.1 eV, and their lifetimes, which would smooth peaks and dips, are left out.", "A reflectance is a flat surface's at normal incidence, and the colour is that of its mirror reflection in daylight. They and ε are means over polarisations. The film is free-standing and has that mean ε, and the sunlight is AM1.5G. The sphere is far smaller than the wavelength, and a value for a range is a mean over photon energy. The dip is the lowest clear local minimum from 390 to 750 nm, and its place is only rough.", "The lowest plasmon is taken as the first energy at which ε₁ rises through zero with an ε₂ under 2, or under 5 if that zero is sharp. The strongest peak of energy loss can lie far higher. Over 8 eV ε₁ often grazes zero, so the plasmon can be many eV wide, and another zero could have counted. Its energy hasn't been tested against measurement."], "caution": "The crystal's structure or ground state is in some doubt; see the notes after the results.", "structure": {"cell": {"a": 4.83, "c": 6.823}, "sites": [["Y", "4i", 0, 0.5, 0.2452], ["Ru", "1a", 0, 0, 0], ["Ru", "1b", 0, 0, 0.5], ["Ru", "1c", 0.5, 0.5, 0], ["Pd", "1d", 0.5, 0.5, 0.5]], "relaxed_in": "r²SCAN", "starting_structure": "a calculated one from the Alexandria database"}, "values": {"unscreened_plasma_energy_of_free_electrons_eV": 5.27, "least_unscreened_plasma_energy_over_polarisations_eV": 5.2, "polarisation_of_plasmon_and_onset": "none, as they are those of the mean ε", "lowest_plasmon_eV": 11.31, "interband_onset_eV": null, "reflectance_percent": {"450 nm": 40, "550 nm": 48, "633 nm": 53, "650 nm": 54}, "permittivity_at_633_nm": {"ε1": -3.3, "ε2": 14}, "dip_in_reflectance": {"wavelength_nm": 390, "reflectance_percent": 38}, "interband_ε2": {"0.5 eV": 59, "0.75 eV": 28, "1 eV": 26, "1.25 eV": 19, "1.5 eV": 17, "2 eV": 13, "3 eV": 9.9, "5 eV": 9.4}, "plasmonic_quality_−ε1/ε2_at_633_nm": 0.23, "colour_CIELAB": {"L*": 75, "a*": 2, "b*": 9, "C*": 9}, "sunlight_absorbed_by_an_opaque_piece_percent": 41, "daylight_through_a_10_nm_film_percent": 35, "width_of_hyperbolic_range_eV": 0.0, "absorption_of_a_small_sphere_in_water_um2_per_um3": {"400 to 700 nm": 20, "700 to 1350 nm": 6.6}, "mean_interband_ε2_from_800_to_2500_nm": 27}, "ground_state": {"method": "r²SCAN", "program": "dft", "energy_above_hull_meV_per_atom": 18, "magnetic_order": "none"}, "notes_on_the_results": {"notes": ["The free electrons' plasma energy is 5.27 eV (5.2 across c and 5.4 along c). The mean ε₁ first rises through zero at 2.46 eV, but with an ε₂ of 11 that is too damped to count as a plasmon. The lowest zero that is sharp, or has little loss, is the plasmon at 11.31 eV.", "Up to 8 eV, the mean ε₂ of the transitions between bands has local peaks of 14 at 3.7 eV and 8.2 at 6.4 eV. It is already over 1 at 0.3 eV, the lowest energy that is looked at, so no onset is given. A clear window, in which it stays under 1 just above the plasmon, is looked for only where the plasmon lies under 5 eV.", "The absorption of a small sphere of it in water has no strong, clear peak between 0.5 and 5 eV, but rises to 56 μm² per μm³ by 5 eV. The sphere's plasmon needs ε₁ near −3.5 and a small ε₂.", "From 4.18 eV to 4.36 eV, ε₁ is negative for one polarisation and positive for another. But to count as hyperbolic it has to be larger in size than ε₂ in both, and no such range is 0.05 eV wide. Within that stretch it comes nearest at 4.31 eV, where ε is 1.0 + 14i across c and −1.0 + 13i along c.", "The remaining notes are on the crystal's structure and ground state.", "Another structure of this formula, one built by analogy with a form of Y₄PdAg₃, in space group P4/mmm too but with its atoms arranged differently, lies 6 meV per atom below the crystal."]}, "run_times": {"this_property": ["r²SCAN single point with independent-particle optics (8 atoms, 392 k-points, 196-point k-mesh for the optics, 143 bands, k·p interpolation between the k-points): 83 s on 4 vCPUs (AMD EPYC)."]}}